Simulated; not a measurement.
{"formula": "Eu3As2S8", "space_group": "R-3c", "property": "lattice thermal conductivity", "of": {"temperature_K": 600}, "method": {"name": "the phonons' Boltzmann equation with three-phonon, four-phonon and isotope scattering but none by spins, and wave-like tunnelling between branches, on forces from r²SCAN+rVV10", "program": "The DFT code, phono3py 4.13 and FourPhonon 1.3, with our own scripts for the force constants", "known_error": "In our tests near 300 K, some in PBEsol, crystals that were too anharmonic for this method or had imaginary modes came out at 0.3 to 4 times the measured value."}, "notes": ["The forces are those of the antiferromagnetic state that was calculated, at 0 K. Heat that the spins carry is left out, and so is their scattering of phonons. That scattering would lower the lattice's part, above all where the spins are disordered. In our test at 300 K, MnF₂, MnO and MnTe, and NiO and Fe₂O₃ with a U, came out at 0.7 to 1.4 times their measured conductivities, but Cr₂O₃ at 3.4 times.", "An element's sites are numbered in the order in which the structure lists them.", "Wavevectors q are in the reciprocal axes of the conventional cell.", "The remaining notes are on the crystal's structure and ground state.", "r²SCAN can make the volume of a compound of divalent Eu 5% too small.", "r²SCAN puts europium's filled 4f states too high, so the real gap may be much wider than r²SCAN's.", "r²SCAN+rVV10 can choose the wrong magnetic order, or give one to a crystal that really has none."], "caution": "Some of these results are doubtful; see the notes after them.", "structure": {"cell": {"a": 9.078, "c": 27.301}, "sites": [["Eu", "18e", 0.3216, 0, 0.25], ["As", "12c", 0, 0, 0.1599], ["S", "12c", 0, 0, 0.0788], ["S", "36f", 0.0369, 0.2435, 0.6858]], "relaxed_in": "r²SCAN+rVV10", "starting_structure": "a measured one from the Crystallography Open Database"}, "values": {"conductivity_W_per_m_K": null}, "ground_state": {"method": "r²SCAN+rVV10", "program": "dft", "energy_above_hull_meV_per_atom": 39, "magnetic_order": "antiferromagnetic", "kind_of_order_is_decided_in_this_method": false}, "notes_on_the_results": {"notes": ["The conductivity isn't settled, since at 600 K the calculated widths of its phonons are on average 14.4% of their frequencies, and we trust this perturbation theory only up to 8%. The fitted force constants give no imaginary phonon.", "The solution itself came to 0.32 W/(m K), as a mean over directions. That and the figures below may be far off, and count as no values. In our tests, crystals that were too anharmonic mostly came out at 0.4 to 0.9 times their measured conductivities, but CuI at 4 times. The force constants were fitted to the forces in 54 randomly displaced supercells, without the long-range forces of Born charges, for which the crystal's gap in r²SCAN+rVV10 is too narrow.", "By direction, the solution came to 0.26 W/(m K) in the plane of a and b, and 0.44 along c.", "The heat capacity is 1.62 MJ/(m³ K). In displacements as large as classical thermal motion's, the cubic forces are 29% of the harmonic ones. The strongest bonds set that figure, which says little of a loosely held atom. Over all the modes, most of which carry little heat, the phonons' widths are on average 14.4% of their frequencies. Four-phonon collisions make 36% of the scattering of those that carry the heat.", "Half of the heat is carried by phonons below 33 cm⁻¹, and nine tenths below 194, in a spectrum that reaches 413 and whose widest gap runs from 339 to 379. Half is carried by free paths of over 1.1 nm, in modes that hold 1.0% of the heat capacity. Half is carried by phonons that are faster than 1.4 km/s, and half by those that live longer than 0.72 ps. These medians follow whichever modes still carry the heat, so more scattering can raise them.", "By frequency, in steps of 50 cm⁻¹ from zero, the shares of the heat are 64, 21, 3, 2, 1, 1 and 6%, with 2% above 350. By branch, counted from the lowest at each wavevector, the first 6 carry 13, 18, 19, 2, 10 and 1%, and the other 72 together 36%.", "These are the 8 modes with the largest shares of the heat on this mesh of 225 wavevectors, each with its number of equivalent wavevectors, its frequency, speed and lifetime, and their joint share: branch 3 at q = (0, 0, 1/3), ×2, 16 cm⁻¹, 3.9 km/s, 13 ps, 10.5%; branch 1 at q = (0, 1/5, 1/3), ×6, 16 cm⁻¹, 1.6 km/s, 4.5 ps, 3.8%; branch 2 at q = (1/5, 0, 1/3), ×6, 17 cm⁻¹, 2.2 km/s, 2.1 ps, 3.5%; branch 2 at q = (0, 1/5, 1/3), ×6, 17 cm⁻¹, 2.1 km/s, 2.3 ps, 3.2%; branch 3 at q = (1/5, 0, 1/3), ×6, 29 cm⁻¹, 2.8 km/s, 1.1 ps, 2.8%; branch 5 at q = (1/5, 0, 2/3), ×6, 37 cm⁻¹, 2.8 km/s, 1.1 ps, 2.2%; branch 2 at q = (1/5, 0, 2/3), ×6, 23 cm⁻¹, 1.8 km/s, 2.6 ps, 2.1%; branch 5 at q = (0, 0, 2/3), ×2, 32 cm⁻¹, 3.8 km/s, 2.4 ps, 2.0%. The modes nearest Γ also stand for the longer waves that the mesh misses, so their shares, and those of the lowest frequencies, depend on the mesh. The four-phonon rates are sampled at random, so the lifetime and share of a mode that is scattered mostly that way can be far off.", "It would be 20% higher without four-phonon scattering, the same with one isotope of each element, and the same by relaxation times, which treat every collision as resisting the flow. Tunnelling between modes gives 71% of it, or 0.23 W/(m K), which is left out of the shares of the heat above. In grains of 100 nm, whose walls scatter every phonon, it is 0.32 W/(m K), or 100% as much. That includes 0.23 W/(m K) of tunnelling, which was calculated again with the walls' scattering added to the modes' widths. Of the heat in those grains, tunnelling aside, half is carried below 36 cm⁻¹ and nine tenths below 234, and the lowest three branches carry 48%. With tunnelling, the conductivity within such a grain is 0.26 W/(m K) along a, 0.26 along b and 0.43 along c. Tunnelling isn't calculated again for the mean values without four-phonon scattering and with one isotope of each element, but is held at 0.23 W/(m K).", "By the fitted force constants, the lowest optical mode at Γ is 35 cm⁻¹, moving the atoms mostly perpendicular to c, with 51% of its kinetic energy on Eu, 32% on S (30% on S2) and 18% on As; and the lowest mode of the waves that double the cell, at q = (0, 0, 3/2), is 21 cm⁻¹, moving the atoms mostly perpendicular to c, with 53% of its kinetic energy on Eu, 29% on S (25% on S2) and 18% on As. Under 40 cm⁻¹ the fit can be off by tens of cm⁻¹, and can hide a weak instability. A mode can be low because its atoms are heavy, so these shares needn't show which atom is held most loosely.", "At 600 K its phonons are strongly damped. Heat then also shifts their frequencies, which is left out, and can change the value by a third or more.", "A separate calculation of its harmonic spectrum, by frozen waves, found no imaginary mode at its own wavevectors.", "The remaining notes are on the crystal's structure and ground state.", "Its volume ends 5% smaller than in the measured structure from which it began, which is beyond the usual error.", "The magnetic order is undecided, since the lowest states are too close to rank with confidence.", "The gap depends on the order: in r²SCAN+rVV10 and on the same k-points, another state, with a net moment of 7.0 μB per formula unit, has a gap that is 0.07 eV narrower."]}, "run_times": {"this_property": ["Drawing of randomly displaced supercells: 2 s on 4 vCPUs (AMD EPYC).", "r²SCAN+rVV10 single point, 56 runs (spin-polarised): from 70 s (78 atoms, 12 k-points) to 7.1 min (130 atoms, 12 k-points) on 16 vCPUs (AMD EPYC), summing to 3.5 h.", "r²SCAN+rVV10 single point, 2 runs (130 atoms, 24 k-points, spin-polarised): 6.0 to 6.2 min each on 32 vCPUs (AMD EPYC).", "phono3py and FourPhonon, phonon Boltzmann transport with three-phonon scattering and randomly sampled four-phonon processes, after a fit of force constants to given forces (26 atoms, 225 three-phonon q-points): 3.8 min on 16 vCPUs (AMD EPYC).", "Together these used 64 vCPU-hours."]}}